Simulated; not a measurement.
{"formula": "BaAsTeO6", "space_group": "P312", "property": "band gap", "method": {"name": "HSE06, without phonons or spin–orbit coupling", "program": "dft", "known_error": "We have no test on such magnets, and in our tests on 44 magnetic insulators of 3d metals HSE06 missed the measured gap by 0.7 eV on average."}, "notes": ["The least direct gap is taken within one spin.", "HSE06's band edges were sought on its k-mesh, at points where the ground state's bands lie at or near their edges, and where its own levels pointed to a narrower gap. So a place that symmetry doesn't fix is usually taken from those bands, and is only rough.", "HSE06 with spin–orbit coupling isn't set up here for magnets.", "Spin–orbit coupling, which is left out, may change this gap.", "Coordinates of k are in the reciprocal axes of the conventional cell.", "The remaining notes are on the crystal's structure and ground state.", "Without a U, r²SCAN can turn an insulating oxide or halide with moments into a metal.", "r²SCAN can give a metal moments that are too large, or that the real one lacks, and can choose the wrong order."], "caution": "Some of these results are doubtful; see the notes after them.", "values": {"band_gap_eV": 0.09, "gap_type": "between opposite spins", "valence_top_at": "near k = (0.33, 0.33, 0.47)", "conduction_bottom_at": "Γ", "least_direct_gap_eV": 3.46, "least_direct_gap_at": "Γ", "band_gap_with_spin_orbit_eV": null, "sizes_of_the_largest_moments_within_atomic_spheres_μB": {"Te": 0.14, "O": 0.12}}, "structure": {"cell": {"a": 5.251, "c": 5.765}, "sites": [["Ba", "1a", 0, 0, 0], ["As", "1d", "1/3", "2/3", 0.5], ["Te", "1f", "2/3", "1/3", 0.5], ["O", "6l", 0.0291, 0.4009, 0.6879]], "relaxed_in": "r²SCAN", "starting_structure": "a calculated one from the Alexandria database"}, "ground_state": {"method": "r²SCAN", "program": "dft", "energy_above_hull_meV_per_atom": 154, "band_gap_eV": 0.0, "band_gap_with_spin_orbit_eV": 0.0, "magnetic_order": "ferromagnetic", "kind_of_order_is_decided_in_this_method": false}, "notes_on_the_results": {"notes": ["The valence top is in the majority spin, and the conduction bottom in the other.", "HSE06's run for the gap ends with other moments than the ground state's: the net moment per formula unit goes from 0.68 to 1.00 μB.", "The remaining notes are on the crystal's structure and ground state.", "The magnetic order is undecided, since no order with opposed spins was tried.", "By the formula's charges, its Te has a partly filled s shell, so in the real crystal those ions may split into two valences, and have no moments. In our tests the lowest forms of BaBiO₃, SrBiO₃ and BiO₂ had two Bi sites and no moments."]}, "run_times": {"this_property": ["HSE06 single point with band energies (9 atoms, 5×5×5 k-mesh, bands at 6 k-points, spin-polarised): 54 s on 16 vCPUs (AMD EPYC)."]}}